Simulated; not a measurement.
{"formula": "Fr2RbZrOF5", "space_group": "I4mm", "property": "spin–orbit splittings at the band edges", "method": {"name": "r²SCAN with spin–orbit coupling", "program": "dft", "known_error": "In our tests on 11 semiconductors with no atom heavier than tellurium, r²SCAN's split-off energies were typically 5% under the measured ones (in Carrier and Wei, arXiv:cond-mat/0403409), while its gaps are usually too narrow, and its spin splittings have had only one test against measurement (Sakano et al., arXiv:1205.3005)."}, "notes": ["The bands, and so the gap, were made self-consistent with spin–orbit coupling, with no atom moved.", "Coordinates of k are in the reciprocal axes of the conventional cell.", "The remaining notes are on the crystal's structure and ground state.", "Nearly all the compounds of Fr from which the hull is built are copies of like elements' compounds, so a missing competing phase is likelier than usual.", "The gap of a halide in r²SCAN is typically 25 to 35% too narrow, by our tests."], "values": {"r²SCAN_gap_without_the_coupling_eV": 5.12, "r²SCAN_gap_with_the_coupling_eV": 5.09, "valence_top_at": "near k = (0.02, 0.02, 1)", "conduction_bottom_at": "Γ", "valence_spin_splitting_meV": 4, "valence_spin_splitting_coefficient_α_eV_Å": 0.07, "conduction_spin_splitting_meV": 0, "conduction_spin_splitting_coefficient_α_eV_Å": "under 0.05"}, "structure": {"cell": {"a": 6.741, "c": 9.611}, "sites": [["Fr", "4b", 0, 0.5, 0], ["Rb", "2a", 0, 0, 0.244], ["Zr", "2a", 0, 0, 0.7612], ["O", "2a", 0, 0, 0.9551], ["F", "2a", 0, 0, 0.5308], ["F", "8c", 0.216, 0.216, 0.7368]], "relaxed_in": "r²SCAN", "starting_structure": "a guess, made by putting other elements into another crystal's structure, with its cell estimated from like compounds, by learned potentials and a fit to DFT's volumes"}, "ground_state": {"method": "r²SCAN", "program": "dft", "energy_above_hull_meV_per_atom": 0, "magnetic_order": "none"}, "notes_on_the_results": {"notes": ["Without the coupling, the valence edge at the zone-boundary point k = (0, 0, 1) has three levels within 29 meV. With it, the second pair of levels there lies 31 meV lower than the first, and the third 68 meV lower. The closest fit to one threefold level has a split-off energy of 47 meV. That doesn't count as a value, since the fit misses one of the levels by 8.8 meV.", "Without the coupling, the conduction edge isn't a threefold level that lies clear of the other bands, so it gets no split-off energy.", "Spins at the valence edge: the band's two branches lie 3.9 meV apart. The edge lies 0.027 Å⁻¹ from the zone-boundary point k = (0, 0, 1), where time reversal makes them meet, and under 1 meV higher than the band there. Near that point they part by 2αk, with a linear coefficient α of 0.07 eV Å across [0 0 1] and next to nothing along it. The two branches carry next to no spin. What they have is about 3% of a full spin, and its share on one axis, 50%, doesn't count.", "Spins at the conduction edge: the band's two branches lie within 1 meV of each other. Near Γ they have no splitting that is linear in k, or one with a coefficient under 0.05 eV Å. The fit gives about 0.042, which is too small to be resolved here."]}, "run_times": {"this_property": ["r²SCAN+SOC single point with band energies (10 atoms, 75 k-points, with a search for the band edges over many further k-points): 59 s on 16 vCPUs (AMD EPYC)."]}}